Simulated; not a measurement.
{"formula": "BaZn3ScGaO7", "space_group": "P6_3mc", "property": "surface energy and band edges", "of": {"face": "(1 0 -1 1)", "terminations": ["half a plane of Zn, with Ga at 0.37 Å, 2 Zn at 0.73 Å and 2 O at 0.88 Å beneath it as cut", "half a plane of Zn, with BaO at 0.73 Å beneath it as cut"]}, "method": {"name": "r²SCAN on a slab", "program": "dft"}, "notes": ["The cut leaves half of one plane on each side, and a face that ends in a whole plane can have very different values.", "The cut breaks 9.9 Ba–O (3.11 to 3.20 Å), 8.5 Zn–O (1.92 to 1.97 Å), 1.4 Ga–O (1.85 Å) and 1.4 Sc–O (2.21 Å) bonds per nm², for the two new faces together.", "The slab's two sides differ, so its energy and stress are their means, and any pair of numbers is in the order of the terminations.", "The slab is bare and stoichiometric. A learned potential (PET-OMat) chose its cut.", "The remaining notes are on the crystal's structure and ground state.", "The gap in r²SCAN is typically 20 to 30% too narrow, by our tests."], "caution": "Some of these results are doubtful; see the notes after them.", "values": {"mean_surface_energy_J_per_m2": null, "ionisation_energy_eV": null, "electron_affinity_eV": null}, "structure": {"cell": {"a": 6.202, "c": 10.073}, "sites": [["Ba", "2b", "1/3", "2/3", 0], ["Zn", "6c", 0.1728, 0.8272, 0.3207], ["Sc", "2b", "1/3", "2/3", 0.6404], ["Ga", "2a", 0, 0, 0.0717], ["O", "2a", 0, 0, 0.2556], ["O", "6c", 0.1643, 0.8357, 0.5156], ["O", "6c", 0.4916, 0.5084, 0.757]], "relaxed_in": "r²SCAN", "starting_structure": "a calculated one from the Materials Project", "slab": {"atoms": 130, "thickness_A": 23.7, "surface_cell": {"a": 6.2, "b": 11.83, "gamma": 74.8}}}, "ground_state": {"method": "r²SCAN", "program": "dft", "energy_above_hull_meV_per_atom": 0, "magnetic_order": "none"}, "notes_on_the_results": {"notes": ["As cut, the slab has an electric field inside, from a polar cut or from charge that passes between its sides, and it wasn't relaxed. Another termination of this face needn't have one. Such a field tilts a slab's levels, and makes its energy depend on its thickness. So its figures are unreliable, and none is given as a value."], "on_the_method": {"known_error": "None applies, since it gives no value."}}, "run_times": {"this_property": ["The learned potential PET-OMat, first guess at the structure, which DFT may not use (26 atoms): 8 s on 4 vCPUs (Intel Xeon).", "The learned potential PET-OMat, screening and relaxations of candidate slabs, 5 runs: from 1.8 min (at most 128 atoms, 1 face) to 8.2 min (at most 128 atoms, 9 faces) on 16 vCPUs (AMD EPYC), summing to 26 min.", "r²SCAN relaxation in a fixed cell, 2 runs (cell with vacuum): 30 s (52 atoms, 6 k-points, 8 steps) and 61 s (104 atoms, 4 k-points, 6 steps) on 16 vCPUs (AMD EPYC).", "r²SCAN single point (104 atoms, 4 k-points, cell with vacuum): 4 s on one H100 GPU.", "r²SCAN single point, 3 runs: from 16 s (26 atoms, 32 k-points) to 89 s (52 atoms, 8 k-points, cell with vacuum) on 4 vCPUs, summing to 2.2 min.", "r²SCAN single point, 2 runs (26 atoms): 16 s (567 k-points) and 1.7 min (630 k-points) on 16 vCPUs (AMD EPYC).", "r²SCAN relaxation in a fixed cell, 2 runs (cell with vacuum): 63 s (78 atoms, 6 k-points, 8 steps) and 2.1 min (156 atoms, 4 k-points, 9 steps) on 16 vCPUs (AMD EPYC).", "r²SCAN single point, 13 runs (cell with vacuum): from 20 s (78 atoms, 16 k-points) to 11 min (130 atoms, 45 k-points) on 16 vCPUs, summing to 41 min.", "r²SCAN single point, 3 runs: from 15 s to 36 s (both of those: 26 atoms, 48 k-points) on 4 vCPUs (AMD EPYC), summing to 85 s.", "r²SCAN single point with band energies, 2 runs (cell with vacuum): 68 s (78 atoms, 8 k-points, bands at 14 k-points) and 8.3 min (156 atoms, 4 k-points, bands at 12 k-points) on 16 vCPUs.", "r²SCAN single point with band energies, 2 runs (26 atoms, bands at 1 k-point): 13 s (48 k-points) and 15 s (32 k-points) on 4 vCPUs (AMD EPYC).", "HSE06 single point (26 atoms, 48 k-points): 51 s on 16 vCPUs (Intel Xeon).", "HSE06 single point, 2 runs (4 k-points, cell with vacuum): 42 s (52 atoms) and 4.2 min (104 atoms) on 16 vCPUs (AMD EPYC).", "Together these used 24 vCPU-hours and 4 s of an H100.", "These runs were for 7 cuts of its faces together."]}}